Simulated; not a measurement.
{"formula": "K3CeAc2O6", "space_group": "C2/m", "property": "orbital make-up of the electronic states", "method": {"name": "r²SCAN+U (U = 1 eV on Ce), with Löwdin's projections of the states", "program": "dft", "known_error": "We haven't tested it with a U on an f shell, and without a U another choice of orbitals often changes a share by 10 to 60% of itself, and typically moves a centre by 0.1 eV, or by 0.3 for an early metal's d and 0.7 for a metal's p."}, "notes": ["The DFT code projects the states on free atoms' orbitals, made orthogonal by Löwdin's method, and our own script averages over energy, so counts and shares are approximate.", "A shell's centre is the mean energy of the middle 80% of its filled states, over all its element's atoms, and its marks are the means around their 10% and 90% points. Its count includes its share of the bonds, so a formally empty shell has one too.", "What a shell has below the lowest energy that is counted, as in the 2s bands of N, O and F, is left out, so its count can be short.", "Energies are from the valence-band top, and states are counted down to −12 eV, or −17 for K 3p. A shell may have gaps between its marks, so its centre is a mean and needn't be a level. Weight in a distant band can pull a mark far out, and the centre too.", "The U lowers the filled states of the shell that it acts on and raises the empty ones, so these figures depend on its size.", "The shares of the highest filled and the lowest empty state are means over any states that are degenerate with them. Those within 0.3 eV can differ, since a flatter band nearby can outweigh that state.", "The d shells of Ce and Ac are wide enough to take in part of the neighbours' states, so their weight in the filled states can be too high.", "The f shell of Ac is empty in the free atom, so its count is mixed in from other states, and its weight in the filled states depends much on the projection.", "These states are calculated without spin–orbit coupling, which would split Ce 4f.", "The remaining notes are on the crystal's structure and ground state.", "In our tests on UO₂, CeO₂ and CeF₃, the gap in r²SCAN+U was about 1 to 3 eV too narrow (against the measured gaps in Chen and Kaltsoyannis, J. Phys. Chem. C 126, 11426, 2022; Lukens et al., Chemical Science, 2023; and Itoh et al., Journal of Luminescence, 2009).", "r²SCAN+U can choose the wrong magnetic order, or give one to a crystal that really has none."], "caution": "Some of these results are doubtful; see the notes after them.", "values": {"filled_shells": {"K 3p": {"electrons_per_atom": 5.9, "centre_eV": -15.32, "lower_mark_eV": -15.5, "upper_mark_eV": -15.2}, "Ce 5d": {"electrons_per_atom": 1.2, "centre_eV": -4.15, "lower_mark_eV": -4.7, "upper_mark_eV": -3.2}, "Ce 4f": {"electrons_per_atom": 1.2, "centre_eV": -0.39, "lower_mark_eV": -3.3, "upper_mark_eV": 0.0}, "Ac 6d": {"electrons_per_atom": 1.1, "centre_eV": -4.11, "lower_mark_eV": -4.7, "upper_mark_eV": -3.3}, "Ac 5f": {"electrons_per_atom": 0.4, "centre_eV": -3.54, "lower_mark_eV": -4.4, "upper_mark_eV": -3.0}, "O 2p": {"electrons_per_atom": 4.9, "centre_eV": -3.68, "lower_mark_eV": -4.5, "upper_mark_eV": -2.9}}, "shares_within_0.3_eV_of_the_valence_band_top_percent": {"Ce 4f": 98, "Ac 6d": 1, "the rest": 1}, "shares_within_0.3_eV_of_the_conduction_band_bottom_percent": {"Ac 6d": 33, "Ce 5d": 13, "O 2p": 6, "Ce 4f": 1, "Ac 5f": 1, "the rest": 45}, "shares_of_the_highest_filled_state_percent": {"Ce 4f": 99}, "shares_of_the_lowest_empty_state_percent": {"O 2p": 5, "Ac 6d": 5, "the rest": 90}, "other_spins_edge_below_the_valence_band_top_eV": 2.74, "other_spins_edge_above_the_conduction_band_bottom_eV": 0.02, "top_and_bottom_have_opposite_spins": false}, "structure": {"cell": {"a": 6.561, "b": 11.37, "c": 6.62, "beta": 109.24}, "sites": [["K", "2a", 0, 0, 0], ["K", "4g", 0, 0.3383, 0], ["Ce", "2d", 0, 0.5, 0.5], ["Ac", "4h", 0, 0.1669, 0.5], ["O", "4i", 0.2426, 0, 0.695], ["O", "8j", 0.2262, 0.339, 0.696]], "relaxed_in": "r²SCAN+U (U = 1 eV on Ce)", "starting_structure": "a calculated one from the Alexandria database"}, "ground_state": {"method": "r²SCAN+U", "program": "dft", "energy_above_hull_meV_per_atom": 4, "magnetic_order": "ferromagnetic", "kind_of_order_is_decided_in_this_method": false}, "notes_on_the_results": {"notes": ["The highest energy at which K 3p holds most of the states is −15.15 eV, and the next band begins 0.15 eV above that.", "The rest of the states lies in shells that aren't named, such as most elements' outer s, or in no orbital, as between the atoms. At the conduction-band bottom it is so large that the named shells are a poor description. Most metals' empty p shells aren't projected on, so their neighbours' counts and shares take in part of that weight.", "The remaining notes are on the crystal's structure and ground state.", "The magnetic order is undecided, since the lowest states are too close to rank with confidence.", "The electrons with a U may settle in several states, and this is the lowest that a search found in this cell."]}, "run_times": {"this_property": ["r²SCAN+U single point with density of states (12 atoms, 100 k-points, 900-point k-mesh for the density of states, spin-polarised): 1.9 min on 16 vCPUs (Intel Xeon)."]}}